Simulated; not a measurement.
{"formula": "AgGe2AsSe6", "space_group": "C2/c", "property": "spin–orbit splittings at the band edges", "method": {"name": "r²SCAN with spin–orbit coupling", "program": "dft", "known_error": "In our tests on 11 semiconductors with no atom heavier than tellurium, r²SCAN's split-off energies were typically 5% under the measured ones (in Carrier and Wei, arXiv:cond-mat/0403409), while its gaps are usually too narrow, and its spin splittings have had only one test against measurement (Sakano et al., arXiv:1205.3005)."}, "notes": ["The bands, and so the gap, were made self-consistent with spin–orbit coupling, with no atom moved.", "The crystal has an inversion, which with time reversal keeps every level twofold, so no band's spins are split.", "Coordinates of k are in the reciprocal axes of the conventional cell.", "The remaining notes are on the crystal's structure and ground state.", "r²SCAN+rVV10 puts Cu's and Ag's filled d levels too high, so such a compound's gap is typically 0.6 to 1.1 eV too narrow, and can close."], "structure": {"cell": {"a": 13.28, "b": 11.131, "c": 7.189, "beta": 109.12}, "sites": [["Ag", "4e", 0, 0.2207, 0.25], ["Ge", "8f", 0.2155, 0.4075, 0.1955], ["As", "4e", 0, 0.766, 0.25], ["Se", "8f", 0.0993, 0.0923, 0.6166], ["Se", "8f", 0.1343, 0.4442, 0.448], ["Se", "8f", 0.1524, 0.2099, 0.1102]], "relaxed_in": "r²SCAN+rVV10", "starting_structure": "a calculated one from the Alexandria database"}, "values": {"r²SCAN_gap_without_the_coupling_eV": 0.98, "r²SCAN_gap_with_the_coupling_eV": 0.97, "valence_top_at": "near k = (0, 0.81, 0)", "conduction_bottom_at": "near k = (0.09, 0, 0.03)", "valence_spin_splitting_meV": 0, "valence_spin_splitting_coefficient_α_eV_Å": 0, "conduction_spin_splitting_meV": 0, "conduction_spin_splitting_coefficient_α_eV_Å": 0}, "ground_state": {"method": "r²SCAN+rVV10", "program": "dft", "energy_above_hull_meV_per_atom": 71, "magnetic_order": "none"}, "notes_on_the_results": {"notes": ["Without the coupling, neither edge is a threefold level that lies clear of the other bands, so no split-off energy is given."]}, "run_times": {"this_property": ["r²SCAN single point (20 atoms, 24 k-points): 31 s on 4 vCPUs (Intel Xeon).", "r²SCAN single point (20 atoms, 90 k-points): 27 s on 16 vCPUs (Intel Xeon).", "r²SCAN single point with band energies, 3 runs (20 atoms, 48 k-points): from 22 s (bands at 60 k-points) to 34 s (bands at 79 k-points) on 16 vCPUs, summing to 81 s.", "r²SCAN+SOC single point with band energies (20 atoms, 32 k-points, with a search for the band edges): 41 min on 16 vCPUs (AMD EPYC).", "Together these used 12 vCPU-hours."]}}